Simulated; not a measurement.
{"formula": "Tl2YbP4O12", "space_group": "I-4", "property": "spin–orbit splittings at the band edges", "method": {"name": "r²SCAN with spin–orbit coupling", "program": "dft", "known_error": "In our tests on 11 semiconductors with no atom heavier than tellurium, r²SCAN's split-off energies were typically 5% under the measured ones (in Carrier and Wei, arXiv:cond-mat/0403409), while its gaps are usually too narrow, and its spin splittings have had only one test against measurement (Sakano et al., arXiv:1205.3005)."}, "notes": ["The bands, and so the gap, were made self-consistent with spin–orbit coupling, with no atom moved.", "The remaining notes are on the crystal's structure and ground state.", "r²SCAN binds trivalent Yb too weakly, by about 0.6 eV for each Yb atom beyond its usual error, and divalent YbCl₂ by 0.4, in our tests against measurement.", "r²SCAN puts ytterbium's filled 4f states too high, so the real gap may be much wider than r²SCAN's."], "values": {"r²SCAN_gap_without_the_coupling_eV": 0.09, "r²SCAN_gap_with_the_coupling_eV": 0.0}, "structure": {"cell": {"a": 7.545, "c": 9.939}, "sites": [["Tl", "4e", 0, 0, 0.1662], ["Yb", "2c", 0, 0.5, 0.25], ["P", "8g", 0.1577, 0.2141, 0.5295], ["O", "8g", 0.0485, 0.8112, 0.5709], ["O", "8g", 0.1216, 0.6765, 0.0514], ["O", "8g", 0.1862, 0.7399, 0.3438]], "relaxed_in": "r²SCAN", "starting_structure": "a guess, made by putting other elements into another crystal's structure, and relaxing or resizing it with learned potentials"}, "ground_state": {"method": "r²SCAN", "program": "dft", "energy_above_hull_meV_per_atom": 32, "magnetic_order": "none"}, "notes_on_the_results": {"notes": ["With the coupling any gap is under 0.05 eV in this functional, so there are no band edges to tell of."]}, "run_times": {"this_property": ["r²SCAN+SOC single point with band energies (19 atoms, 108 k-points, with a search for the band edges over many further k-points): 68 s on 16 vCPUs (Intel Xeon)."]}}